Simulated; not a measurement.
{"formula": "LiO2", "space_group": "Pbca", "property": "infrared spectrum", "method": {"name": "r²SCAN, from the harmonic vibrations at Γ and the Born charges, with those charges from Berry phases, and with the electronic permittivity in HSE06", "program": "dft", "known_error": "In our tests of r²SCAN on 200 measured infrared and Raman lines of 41 crystals, half of the frequencies were within 1.6% and nine in ten within 7%, soft ones worst, but no intensity was compared with a measurement; none of those tests was on a magnet."}, "notes": ["In our tests HSE06's electronic permittivity was 5% below the measured one in MnO, and 7 to 25% below PBEsol+U's in four oxides.", "By symmetry, the optical modes are 3Ag + 3B1g + 3B2g + 3B3g, seen in Raman spectra alone; 5B1u + 5B2u + 5B3u, seen in infrared spectra alone; and 6Au, seen in neither.", "Only a few kinds of bond are examined in naming a mode's motion, so it may also stretch others.", "The lines are at their harmonic, transverse frequencies. Stability away from Γ wasn't calculated. Intensities are areas, averaged over directions and for a mole of the formula as it's written. A relative one has the largest as 100, and is null where symmetry forbids the line. Brackets give the direction of the field that is absorbed. Only the main shares of the kinetic energy are given.", "The remaining notes are on the crystal's structure and ground state.", "Where the moments lie on non-metals, the gap in r²SCAN can be far narrower than a hybrid functional's.", "r²SCAN can choose the wrong magnetic order, or give one to a crystal that really has none."], "caution": "The crystal's structure or ground state is in some doubt; see the notes after the results.", "structure": {"cell": {"a": 4.797, "b": 4.857, "c": 4.929}, "sites": [["Li", "4a", 0, 0, 0], ["O", "8c", 0.0882, 0.0932, 0.451]], "relaxed_in": "r²SCAN", "starting_structure": "a guess, made by putting other elements into another crystal's structure, and relaxing or resizing it with learned potentials"}, "values": {"infrared_active_lines": 15, "strongest_line_cm-1": 396, "its_intensity_km_per_mol": 223, "total_intensity_km_per_mol": 638, "highest_polar_longitudinal_frequency_cm-1": 568, "lines": [{"frequency_cm-1": 95, "symmetry": "B1u (∥ c)", "relative_intensity": 29, "raman_active": false, "kinetic_energy": "O 65%, Li 35%", "motion": "shifts O₂ groups"}, {"frequency_cm-1": 106, "symmetry": "Au", "relative_intensity": null, "raman_active": false, "kinetic_energy": "O 71%, Li 29%", "motion": "shifts O₂ groups"}, {"frequency_cm-1": 119, "symmetry": "Ag", "relative_intensity": null, "raman_active": true, "kinetic_energy": "O 100%", "motion": "turns O₂ groups"}, {"frequency_cm-1": 134, "symmetry": "B1u (∥ c)", "relative_intensity": 69, "raman_active": false, "kinetic_energy": "Li 62%, O 38%"}, {"frequency_cm-1": 136, "symmetry": "B3u (∥ a)", "relative_intensity": 0, "raman_active": false, "kinetic_energy": "O 77%, Li 23%", "motion": "shifts O₂ groups"}, {"frequency_cm-1": 152, "symmetry": "B2g", "relative_intensity": null, "raman_active": true, "kinetic_energy": "O 100%", "motion": "turns O₂ groups"}, {"frequency_cm-1": 154, "symmetry": "Au", "relative_intensity": null, "raman_active": false, "kinetic_energy": "O 74%, Li 26%", "motion": "shifts O₂ groups"}, {"frequency_cm-1": 167, "symmetry": "B1g", "relative_intensity": null, "raman_active": true, "kinetic_energy": "O 100%", "motion": "turns O₂ groups"}, {"frequency_cm-1": 182, "symmetry": "B2u (∥ b)", "relative_intensity": 0, "raman_active": false, "kinetic_energy": "O 55%, Li 45%", "motion": "shifts O₂ groups"}, {"frequency_cm-1": 182, "symmetry": "B3u (∥ a)", "relative_intensity": 0, "raman_active": false, "kinetic_energy": "Li 76%, O 24%"}, {"frequency_cm-1": 184, "symmetry": "Au", "relative_intensity": null, "raman_active": false, "kinetic_energy": "Li 60%, O 40%"}, {"frequency_cm-1": 199, "symmetry": "B2u (∥ b)", "relative_intensity": 0, "raman_active": false, "kinetic_energy": "O 87%", "motion": "shifts O₂ groups"}, {"frequency_cm-1": 210, "symmetry": "Au", "relative_intensity": null, "raman_active": false, "kinetic_energy": "O 85%", "motion": "shifts O₂ groups"}, {"frequency_cm-1": 225, "symmetry": "B3g", "relative_intensity": null, "raman_active": true, "kinetic_energy": "O 100%", "motion": "turns O₂ groups"}, {"frequency_cm-1": 248, "symmetry": "B3u (∥ a)", "relative_intensity": 1, "raman_active": false, "kinetic_energy": "O 87%", "motion": "shifts O₂ groups"}, {"frequency_cm-1": 250, "symmetry": "B1u (∥ c)", "relative_intensity": 0, "raman_active": false, "kinetic_energy": "O 91%", "motion": "shifts O₂ groups"}, {"frequency_cm-1": 296, "symmetry": "B2u (∥ b)", "relative_intensity": 0, "raman_active": false, "kinetic_energy": "Li 55%, O 45%"}, {"frequency_cm-1": 310, "symmetry": "B2g", "relative_intensity": null, "raman_active": true, "kinetic_energy": "O 100%", "motion": "turns O₂ groups"}, {"frequency_cm-1": 322, "symmetry": "B1g", "relative_intensity": null, "raman_active": true, "kinetic_energy": "O 100%", "motion": "turns O₂ groups"}, {"frequency_cm-1": 340, "symmetry": "Ag", "relative_intensity": null, "raman_active": true, "kinetic_energy": "O 100%", "motion": "turns O₂ groups"}, {"frequency_cm-1": 360, "symmetry": "B3g", "relative_intensity": null, "raman_active": true, "kinetic_energy": "O 100%", "motion": "turns O₂ groups"}, {"frequency_cm-1": 387, "symmetry": "B2u (∥ b)", "relative_intensity": 16, "raman_active": false, "kinetic_energy": "Li 91%"}, {"frequency_cm-1": 394, "symmetry": "Au", "relative_intensity": null, "raman_active": false, "kinetic_energy": "Li 91%"}, {"frequency_cm-1": 396, "symmetry": "B3u (∥ a)", "relative_intensity": 100, "raman_active": false, "kinetic_energy": "Li 84%, O 16%"}, {"frequency_cm-1": 407, "symmetry": "B1u (∥ c)", "relative_intensity": 0, "raman_active": false, "kinetic_energy": "Li 93%"}, {"frequency_cm-1": 419, "symmetry": "B2u (∥ b)", "relative_intensity": 66, "raman_active": false, "kinetic_energy": "Li 77%, O 23%"}, {"frequency_cm-1": 425, "symmetry": "Au", "relative_intensity": null, "raman_active": false, "kinetic_energy": "Li 79%, O 21%"}, {"frequency_cm-1": 434, "symmetry": "B3u (∥ a)", "relative_intensity": 3, "raman_active": false, "kinetic_energy": "Li 87%"}, {"frequency_cm-1": 437, "symmetry": "B1u (∥ c)", "relative_intensity": 0, "raman_active": false, "kinetic_energy": "Li 83%, O 17%"}, {"frequency_cm-1": 1169, "symmetry": "B2g", "relative_intensity": null, "raman_active": true, "kinetic_energy": "O 100%", "motion": "stretches O–O"}, {"frequency_cm-1": 1170, "symmetry": "B1g", "relative_intensity": null, "raman_active": true, "kinetic_energy": "O 100%", "motion": "stretches O–O"}, {"frequency_cm-1": 1195, "symmetry": "B3g", "relative_intensity": null, "raman_active": true, "kinetic_energy": "O 100%", "motion": "stretches O–O"}, {"frequency_cm-1": 1233, "symmetry": "Ag", "relative_intensity": null, "raman_active": true, "kinetic_energy": "O 100%", "motion": "stretches O–O"}]}, "ground_state": {"method": "r²SCAN", "program": "dft", "energy_above_hull_meV_per_atom": 79, "magnetic_order": "antiferromagnetic", "kind_of_order_is_decided_in_this_method": false}, "notes_on_the_results": {"notes": ["The Born charges, as means over directions and each element's atoms, are 1.09 for Li and −0.55 for O.", "The remaining notes are on the crystal's structure and ground state.", "The crystal's relaxation began in space group Pa-3 with 12 atoms in the primitive cell, and didn't keep that symmetry.", "Another structure of this formula, one from the Materials Project in space group Pnnm, lies 39 meV per atom below the crystal.", "The magnetic order is undecided, since the lowest states are too close to rank with confidence."]}, "run_times": {"this_property": ["r²SCAN finite-difference Γ-point phonons with their ground state, 2 runs (12 atoms, spin-polarised): 4.3 min (320 k-points) and 14 min (1,296 k-points) on 16 vCPUs (Intel Xeon).", "r²SCAN single point with Berry-phase polarisation, 10 runs (12 atoms, 8×8×8 k-mesh, spin-polarised): 11 to 68 s each on 16 vCPUs, summing to 5.4 min.", "HSE06 single point (12 atoms, 96 k-points, spin-polarised): 33 s on 16 vCPUs (Intel Xeon).", "HSE06 DFPT permittivity and Born charges with their ground state (12 atoms, 96 k-points, further k-points of its own for the field's response, spin-polarised): 3.8 min on 32 vCPUs (Intel Xeon).", "Together these used 8.6 vCPU-hours."]}}